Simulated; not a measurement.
{"formula": "TlAg2MnCl6", "space_group": "P1", "property": "magnetic ordering temperature, exchange couplings and magnons", "method": {"name": "r²SCAN linear response, with a classical Monte Carlo", "program": "The DFT code and UppASD 6.0.2"}, "notes": ["The spins are turned slightly, with all the electrons free to relax, and the energy is mapped on E = −Σ J e·e over pairs of unit vectors, so a positive J favours parallel spins.", "The response leaves out the U with which the crystal was relaxed.", "The Curie–Weiss temperature is much rougher than an ordering temperature, and can have the wrong sign where couplings compete.", "A coupling's neighbours are the number of such pairs that an atom of its first site has, on average.", "An element's sites are numbered as they come in the structure.", "The values leave out spin–orbit coupling.", "The remaining notes are on the crystal's structure and ground state.", "r²SCAN+U+rVV10 can choose the wrong magnetic order, or give one to a crystal that really has none."], "caution": "Some of these results are doubtful; see the notes after them.", "values": {"curie_temperature_K": 70, "mean_field_temperature_K": 79, "curie_weiss_temperature_K": 79, "model_keeps_the_order": true, "magnon_bandwidth_meV": 13, "mean_spins_with_what_they_induce_μB": {"Mn": 4.02}, "chief_couplings": [{"pair": "Mn–Mn", "distance_Å": 6.69, "neighbours": 2, "J_meV": 2.28}, {"pair": "Mn–Mn", "distance_Å": 6.74, "neighbours": 2, "J_meV": 1.11}, {"pair": "Mn–Mn", "distance_Å": 6.85, "neighbours": 2, "J_meV": 0.83}, {"pair": "Mn–Mn", "distance_Å": 7.32, "neighbours": 2, "J_meV": 0.83}, {"pair": "Mn–Mn", "distance_Å": 7.33, "neighbours": 2, "J_meV": 0.32}, {"pair": "Mn–Mn", "distance_Å": 7.35, "neighbours": 2, "J_meV": 0.68}, {"pair": "Mn–Mn", "distance_Å": 9.85, "neighbours": 2, "J_meV": 0.49}]}, "structure": {"cell": {"a": 6.741, "b": 7.316, "c": 6.686, "alpha": 90.76, "beta": 118.62, "gamma": 117.26}, "sites": [["Tl", "1a", 0, 0, 0], ["Ag", "1a", 0.4046, 0.6031, 0.2017], ["Ag", "1a", 0.4422, 0.1606, 0.7101], ["Mn", "1a", 0.0531, 0.59, 0.5241], ["Cl", "1a", 0.3403, 0.8623, 0.3844], ["Cl", "1a", 0.2439, 0.3886, 0.4491], ["Cl", "1a", 0.4644, 0.8401, 0.9353], ["Cl", "1a", 0.6002, 0.3896, 0.1288], ["Cl", "1a", 0.9423, 0.8777, 0.5314], ["Cl", "1a", 0.9001, 0.3823, 0.7696]], "relaxed_in": "r²SCAN+U+rVV10 (U = 1.7 eV on Mn)", "starting_structure": "a calculated one from the Alexandria database"}, "ground_state": {"method": "r²SCAN+U+rVV10", "program": "dft", "energy_above_hull_meV_per_atom": 57, "magnetic_order": "ferromagnetic"}, "notes_on_the_results": {"notes": ["An oxide or a halide without a gap is often a false metal, whose couplings can be far from the real crystal's.", "In this calculation it is a metal. The moments on Ag1 (0.21 μB) and Ag2 (0.15 μB) count as induced, and not as spins. Induced moments are by Hirshfeld's partitioning.", "All of one atom's couplings add up to: Mn +20.5 meV. The model fades them out between 12 and 24 Å, and each sum is of the faded ones, though the chief couplings are given whole. Couplings that aren't listed change these sums markedly.", "In the model this order is stable against every small turn, so no spiral, canting or other order lies lower.", "The magnons are from linear spin-wave theory without anisotropy, and the stiffness D of ħω = Dq² is 147 meV Å², the geometric mean of three principal values that run from 110 to 210. That is an exchange stiffness A of 0.96 pJ/m. But the long waves depend too much on distant couplings for that to be given as a value. The higher magnons would be broadened by the electrons' spin flips.", "The response is on a k-mesh of 448 points, with a smearing of 0.1 eV.", "A metal's distant couplings converge slowly. In our test on 142 metals of up to 16 atoms, by the force theorem, a k-mesh 1.5 times as fine, with the couplings faded out by 36 Å, changed the mean-field temperature by a median 1%. It changed those stiffnesses and magnon speeds that we would give as values by a median 3%, and one in ten by over 14%, and it reversed the order's stability against small turns in 9 of the metals.", "The remaining notes are on the crystal's structure and ground state.", "The crystal's relaxation moved far from the starting structure.", "The crystal comes out as a metal with its U, which suits insulators: a U favours moments, and an order of charges or orbitals that would open a gap can be missed."]}, "run_times": {"this_property": ["r²SCAN single point (10 atoms, 4×4×4 k-mesh, spin-polarised, light settings): 21 s on 16 vCPUs (Intel Xeon).", "r²SCAN single point with exchange couplings (10 atoms, 448 k-points, spin-polarised): 11 min on 16 vCPUs (Intel Xeon).", "UppASD, classical Heisenberg Monte Carlo temperature scan with the model's ground state and spin waves (1 spin and 114 couplings per cell, supercells of some thousands of spins): 2.2 min on 2 vCPUs (AMD EPYC).", "Together these used 3.2 vCPU-hours."]}}